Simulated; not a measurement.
{"title": "Solution and diffusion of O in amorphous Ta₅₀Si₂₀N₃₀", "host": "amorphous Ta₅₀Si₂₀N₃₀", "guest": "O", "method": "Plane-wave PAW DFT in VASP 6.6.1, as means over periodic cells of 100 to 120 atoms that learned potentials quenched. The learned potential PET-MAD-S 1.6 mapped the guest's sites and hops. r²SCAN chose among them, and relaxed the lowest site and the highest saddle. PBEsol and RPBE are single points on those structures, scaled to their own volumes of the host, and may themselves prefer others. The searches, relaxations and vibrations used 400 eV, the k-point (¼, ¼, ¼), Gaussian smearing of 0.15 eV and, for most elements, cheaper PAW files. The final single points used 500 eV, a shifted 2×2×2 mesh and smearing of 0.1 eV, extrapolated to none, with the files N_GW_new, O_GW_new, Si, Ta_pv. Atoms were moved without spin. r²SCAN's final run was repeated from starting moments for the glass alone, and for another structure if that or a rough test of its own gained over 0.01 eV. The lower counts, and the other methods have no spin. r²SCAN favours moments, so a few μB in a cell needn't mean that the real glass is magnetic. The potential's own forces on the glass alone were subtracted from it, and we added weak springs against the glass's rearrangements, which it puts too low. Sites and tops were ranked by DFT's single points, less the potential's estimate of their further relaxation, and it also chose the steps of DFT's relaxations. The highest saddle was converged on DFT's forces, has a negative curvature along its mode, and was relaxed to both sides. The energies of the other sites and tops are r²SCAN's single points at structures that the potential relaxed, and so are too high, and can lie over the converged saddle. The chain's neighbours and jumps are all the potential's, and its sample of places is spread evenly over the potential's ranking.", "lab_check": "This sort of case hasn't been checked against measurements. For H in metallic glasses, the same calculation mostly gave barriers that were too high, by 30 to 80%, and too low a D.", "known_errors": "Six cells with H, O or F were repeated in r²SCAN in four ways: on a 3×3×3 mesh, at 600 eV with more exact PAW files, relaxed on the final settings, and in a second program (our DFT code). The activation energy of diffusion moved by at most 0.08 eV or 6%, and the solution energy by at most 0.03 eV or 14% for H, and 0.11 eV or 3% for O and F. The search can err by more. A harder map, from another seed, changed neither energy in three cells with H. In six with O or F it left the solution energy alone, and changed the activation energy by −7 to +3%, or once by −13% through a fall of the glass's own. In three with Cl it moved the solution energy by −0.9 to +0.2 eV (up to 70%), and the activation energy by −8 to +39%. Relaxing four more sites in DFT gave a lower total energy in 2 of 12 cells with O or F, by 8 and 24% of the activation energy, perhaps through falls of the glass's own. No other guest had these tests. They came before a further search, with the guest in each host atom's place, which a cell names if it had it. Between the cells of one glass, the activation energy of diffusion has a standard deviation of about 15%. The solution energy's is 0.06 eV for H in alloys and 0.2 eV in nitrides and carbides (of a typical 0.4 eV), 0.2 to 0.3 eV for N, O and F (about 10%), 0.3 to 0.4 eV for B, C and Cl (35 to 50%), and 0.2, 0.45 and 0.7 eV for He, S and Ar (about 20%). Br's is 0.7 eV, as large as its typical value. A smaller difference between two hosts may be chance.", "the_host": {"cells": "3 periodic cells with no surface, chosen from four or five for a low energy and no strong Bragg peak, though so small a cell can be partly ordered or demixed. Learned potentials quenched them from the melt (NEP89, under 1 GPa, at about 9, 30 and 100 K/ps), with springs to keep hot anions from pairing. The learned PET-MAD-S 1.6 annealed each briefly and kept whichever of 750 or more local disturbances, swaps of unlike atoms among them, lowered it, and r²SCAN relaxed it to about zero stress, in our DFT code, which also gave its density and modulus. Such a glass can still settle further, and a deposited film can be more porous, less pure or crystalline.", "atoms_in_a_cell": {"N": 33, "Si": 22, "Ta": 55}, "density_g_cm3": 12.28, "rough_bulk_modulus_GPa": 220.0, "N_within_2.2_Å_of_a_Si_by_cell": [0.1, 0.2, 0.1], "caveat": "So fast a quench may leave Si with fewer N than a real film has."}, "definitions": "The guest is one added, neutral atom in a cell of fixed size. No atom is taken out, so a slow reaction with the film could end lower. Its solution energy is that of the lowest site found, over the glass and one atom's share of triplet O₂ gas, in the same method. The activation energy of permeation is that of the highest saddle on the lowest chain of hops found that repeats without end, in whichever direction is easiest, from the same zero, and can be negative. That of diffusion is the difference of the two. Both are for a dilute guest that has found the lowest site, with no pores, surfaces or other guests, and none of the three includes vibrations. A chain restores the glass once in each period, so any easier way that leaves it changed, as by trading places with its atoms, is missed. Sites at which the potential shows that the glass has had a fall of its own aren't used. Where DFT still finds that the glass's moves at the site or the saddle lower it without the guest, that energy counts from the lower glass. The guest's own damage can hide such a fall, and none is taken out of the total energies of the chain and the other places. Vibrations are the guest's own, harmonic, with the host held, and at the saddle the two highest count. All three can be real there, since the unstable mode also moves the host. A zero-point term is to be added to its energy. D can be off by several orders of magnitude, and by most when cold. It's the chain's mean squared jump times the quantum harmonic rate from the lowest site over the highest saddle, with no tunnelling, no other sites filled and no other saddles. Its mean over the cells is geometric. A partial volume comes from the rise in pressure and the host's rough bulk modulus, and so does the estimated change at a relaxed volume, which isn't included in any value. Neighbours are at most 15% farther than the nearest atom, or 28% once each distance is divided by the sum of the two covalent radii. atoms_near gives the x, y and z from the guest, in Å, of the atoms within 3.4 Å. Charges are Bader's.", "means_over_the_cells": {"solution_energy_eV": {"r²SCAN": -3.76, "PBEsol": -3.78, "RPBE": -3.04}, "activation_energy_of_permeation_eV": {"r²SCAN": -1.23, "PBEsol": -1.15, "RPBE": -0.75}, "activation_energy_of_diffusion_eV": {"r²SCAN": 2.52, "PBEsol": 2.63, "RPBE": 2.3}, "zero-point_terms_eV": {"r²SCAN": {"solution_energy": 0.03, "activation_energy_of_permeation": 0.02, "activation_energy_of_diffusion": -0.01}}, "log10_of_D_in_m²_per_s": {"25 °C": {"r²SCAN": -49.4, "PBEsol": -51.2, "RPBE": -45.5, "spread": 5.6}, "100 °C": {"r²SCAN": -40.8, "PBEsol": -42.2, "RPBE": -37.7, "spread": 4.5}, "400 °C": {"r²SCAN": -25.6, "PBEsol": -26.4, "RPBE": -23.9, "spread": 2.5}}, "log10_of_the_ideal_gas's_pressure_in_bar_that_half_fills_the_lowest_site": {"25 °C": {"r²SCAN": -117.1, "PBEsol": -118.0, "RPBE": -92.9, "spread": 25.1}, "100 °C": {"r²SCAN": -91.6, "PBEsol": -92.4, "RPBE": -72.3, "spread": 20.1}, "400 °C": {"r²SCAN": -46.6, "PBEsol": -47.1, "RPBE": -35.9, "spread": 11.1}}}, "methods_agree_on_the_sign_of": {"solution_energy": true, "activation_energy_of_permeation": true}, "methods'_spread_as_a_%_of_the_activation_energy_of_diffusion": 13, "by_cell": {"cell 1": {"search": "On the potential, 220 starts, 100 shakes of the lower sites and 630 rough paths gave sites at 154 places over 1 Å apart, and 53 saddles. No saddles were found to join 7 of the paths that were refined, which count by their highest points. In its further search for the lowest site, 999 starts had the guest in a host atom's place, and that atom in a hole beside it.", "solution_energy_eV": {"r²SCAN": -3.87, "PBEsol": -4.0, "RPBE": -3.25}, "activation_energy_of_permeation_eV": {"r²SCAN": -1.13, "PBEsol": -1.18, "RPBE": -0.63}, "activation_energy_of_diffusion_eV": {"r²SCAN": 2.74, "PBEsol": 2.82, "RPBE": 2.62}, "r²SCAN": {"lowest_site": {"neighbours_Å": "Ta 2.06, Ta 2.16, Ta 2.16, Ta 2.17", "charge_e": -1.29, "cell's_moment_μB": {"with_the_guest": 0.0, "glass_alone": 0.0}, "wavenumbers_per_cm": "426, 470, 541", "partial_volume_Å³": 4.3, "estimated_change_at_a_relaxed_volume_eV": -0.03, "host's_largest_move_Å": "N 2.80", "without_the_guest": "the glass relaxes to another state, at +0.12 eV on the searches' settings", "atoms_near": "Ta 1.23 1.46 -0.79; Ta 1.61 -1.35 0.49; Ta -1.18 -0.13 -1.80; Ta -0.91 1.50 1.28; N 0.01 -2.60 0.17; N -1.69 -0.29 2.14; N -2.43 1.09 -0.68; N 0.78 0.28 -2.65; N 0.96 2.41 1.08; Ta -1.33 -2.29 1.96; Si 1.12 -0.94 2.96; Ta -3.23 -0.24 0.79; Si 3.20 0.62 0.82"}, "highest_saddle": {"neighbours_Å": "Si 1.75, Ta 2.05, Ta 2.19, Ta 2.21", "charge_e": -1.48, "cell's_moment_μB": {"with_the_guest": 0.0, "glass_alone": 0.0}, "wavenumbers_per_cm": "219, 499, 617", "partial_volume_Å³": 6.5, "estimated_change_at_a_relaxed_volume_eV": -0.05, "host's_largest_move_Å": "Si 0.37", "without_the_guest": "the glass relaxes back", "atoms_near": "Si -1.36 -0.37 -1.02; Ta -0.12 2.02 0.32; Ta 0.67 -0.93 1.86; Ta 2.11 0.24 -0.63; N 1.57 1.07 1.42; Si 0.37 -2.02 -1.65; Ta -2.19 -0.26 1.66; Ta -1.20 -2.87 0.29; Ta 0.02 -0.12 -3.26; Si -2.80 1.67 -0.25; Si -1.38 2.11 -2.14; N 2.98 -1.15 0.89"}, "total_energies_over_the_lowest_site's_on_the_searches'_settings_eV": {"an_even_sample_of_the_places": [["1 Si, 2 Ta", 1.27], ["4 Ta", 1.89], ["2 Si, 3 Ta", 2.03], ["1 Si, 3 Ta", 1.77], ["1 Si, 4 Ta", 1.99], ["1 Si, 3 Ta", 2.28], ["1 Si, 3 Ta", 2.41], ["1 Si, 4 Ta", 2.88], ["3 Ta", 3.34], ["1 N, 3 Ta", 5.94]], "one_period_of_the_chain": [{"from": "1 Si, 3 Ta", "site_eV": 2.74, "jump_Å": 1.2, "through": "1 Si, 3 Ta", "converged_saddle_eV": 2.66}, {"from": "1 Si, 3 Ta", "site_eV": 2.28, "jump_Å": 1.0, "through": "1 Si, 4 Ta", "top_eV": 2.28}, {"from": "1 Si, 3 Ta", "site_eV": 2.17, "jump_Å": 2.0, "through": "3 Ta", "top_eV": 2.68}, {"from": "5 Ta", "site_eV": 1.15, "jump_Å": 1.2, "through": "5 Ta", "top_eV": 1.87}, {"from": "4 Ta", "site_eV": 1.44, "jump_Å": 1.7, "through": "1 Si, 4 Ta", "top_eV": 2.22}, {"from": "1 Si, 4 Ta", "site_eV": 2.16, "jump_Å": 0.6, "through": "1 Si, 4 Ta", "top_eV": 2.35}, {"from": "1 Si, 3 Ta", "site_eV": 2.45, "jump_Å": 0.9, "through": "1 Si, 2 Ta", "top_eV": 2.55}, {"from": "1 Si, 2 Ta", "site_eV": 2.4, "jump_Å": 0.3, "through": "1 Si, 2 Ta", "top_eV": 2.57}, {"from": "2 Si, 2 Ta", "site_eV": 1.29, "jump_Å": 2.1, "through": "2 Si, 1 Ta", "top_eV": 2.2}, {"from": "1 Si, 2 Ta", "site_eV": 1.61, "jump_Å": 0.0, "through": "1 Si, 2 Ta", "top_eV": 1.64}, {"from": "1 Si, 2 Ta", "site_eV": 1.27, "jump_Å": 2.5, "through": "1 Si, 2 Ta", "top_eV": 1.93}, {"from": "1 Si, 2 Ta", "site_eV": 0.71, "jump_Å": 2.0, "through": "1 Si, 2 Ta", "top_eV": 1.73}, {"from": "1 Si, 3 Ta", "site_eV": 1.75, "jump_Å": 2.2, "through": "3 Ta", "converged_saddle_eV": 2.62}, {"from": "4 Ta", "site_eV": 1.63, "jump_Å": 1.4, "saddle": "none on the potential"}]}}}, "cell 2": {"search": "On the potential, 220 starts, 100 shakes of the lower sites and 430 rough paths gave sites at 153 places over 1 Å apart, and 76 saddles. No saddles were found to join 12 of the paths that were refined, which count by their highest points. In its further search for the lowest site, 1008 starts had the guest in a host atom's place, and that atom in a hole beside it.", "solution_energy_eV": {"r²SCAN": -3.86, "PBEsol": -3.81, "RPBE": -3.11}, "activation_energy_of_permeation_eV": {"PBEsol": -0.98, "RPBE": -0.64}, "activation_energy_of_diffusion_eV": {"r²SCAN": 2.72, "PBEsol": 2.84, "RPBE": 2.47}, "r²SCAN": {"lowest_site": {"neighbours_Å": "Ta 2.09, Ta 2.11, Ta 2.15, Ta 2.20", "charge_e": -1.32, "cell's_moment_μB": {"with_the_guest": 0.0, "glass_alone": 0.0}, "wavenumbers_per_cm": "390, 417, 541", "partial_volume_Å³": 1.3, "estimated_change_at_a_relaxed_volume_eV": -0.01, "host's_largest_move_Å": "N 4.55", "without_the_guest": "the glass relaxes to another state, at +0.29 eV on the searches' settings, and with only some of those moves to one at -0.24"}, "highest_saddle": {"neighbours_Å": "Ta 1.96, Ta 1.96, Ta 1.97", "charge_e": -1.24, "cell's_moment_μB": {"with_the_guest": 0.0, "glass_alone": 0.0}, "wavenumbers_per_cm": "172i, 678, 748", "partial_volume_Å³": 10.6, "estimated_change_at_a_relaxed_volume_eV": -0.09, "host's_largest_move_Å": "Ta 0.32", "without_the_guest": "the glass relaxes back", "atoms_near": "Ta -0.24 -0.66 -1.83; Ta -0.30 1.88 0.48; Ta 1.29 -1.03 1.07; N -0.42 1.63 -1.66; N 0.70 -2.18 -0.63; N -0.39 -1.57 2.11; Si -2.50 0.49 1.03; Ta 2.22 1.12 -1.66; N -2.26 -0.89 -1.85; Si 1.37 1.39 2.56; Ta -0.97 0.19 3.09; Ta -2.74 1.28 -1.38; N 1.35 -0.31 -3.05"}, "total_energies_over_the_lowest_site's_on_the_searches'_settings_eV": {"an_even_sample_of_the_places": [["4 Ta", 1.72], ["1 Si, 3 Ta", 1.9], ["4 Ta", 1.96], ["1 Si, 3 Ta", 2.24], ["3 Ta", 2.85], ["4 Ta", 2.58], ["3 Ta", 2.99], ["1 Si, 3 Ta", 2.85], ["1 Si, 4 Ta", 3.01], ["1 N, 3 Ta", 5.71]], "one_period_of_the_chain": [{"from": "4 Ta", "site_eV": 1.75, "jump_Å": 1.9, "through": "3 Ta", "converged_saddle_eV": 3.18}, {"from": "1 Si, 3 Ta", "site_eV": 2.35, "jump_Å": 1.3, "through": "1 Si, 3 Ta", "top_eV": 2.99}, {"from": "3 Ta", "site_eV": 2.58, "jump_Å": 1.9, "through": "1 Si, 3 Ta", "top_eV": 2.92}, {"from": "1 Si, 3 Ta", "site_eV": 2.0, "jump_Å": 1.2, "through": "1 Si, 4 Ta", "top_eV": 2.0}, {"from": "1 Si, 1 Ta", "site_eV": 1.74, "jump_Å": 2.4, "through": "2 Si, 3 Ta", "top_eV": 3.37}, {"from": "2 Si, 2 Ta", "site_eV": 1.97, "jump_Å": 2.2, "through": "1 Si, 2 Ta", "rough_path's_top_eV": 2.3}, {"from": "4 Ta", "site_eV": 2.1, "jump_Å": 0.7, "saddle": "none on the potential"}, {"from": "3 Ta", "site_eV": 2.15, "jump_Å": 1.9, "through": "1 Si, 2 Ta", "top_eV": 2.55}, {"from": "2 Si, 2 Ta", "site_eV": 1.85, "jump_Å": 1.6, "through": "2 Si, 3 Ta", "top_eV": 2.64}, {"from": "1 Si, 3 Ta", "site_eV": 1.55, "jump_Å": 1.9, "through": "2 Si, 3 Ta", "top_eV": 2.66}, {"from": "2 Si, 1 Ta", "site_eV": 2.12, "jump_Å": 1.1, "through": "1 Si, 3 Ta", "top_eV": 2.77}, {"from": "1 Si, 3 Ta", "site_eV": 2.47, "jump_Å": 1.6, "through": "1 Si, 3 Ta", "top_eV": 2.98}, {"from": "2 Si, 3 Ta", "site_eV": 2.77, "jump_Å": 2.2, "through": "2 Si, 2 Ta", "top_eV": 3.33}, {"from": "3 Ta", "site_eV": 1.71, "jump_Å": 0.4, "through": "3 Ta", "top_eV": 1.71}, {"from": "4 Ta", "site_eV": 1.74, "jump_Å": 0.3, "through": "5 Ta", "top_eV": 1.72}, {"from": "4 Ta", "site_eV": 1.72, "jump_Å": 2.5, "through": "1 N, 3 Ta", "converged_saddle_eV": 3.13}, {"from": "1 N, 1 Si, 4 Ta", "site_eV": 1.9, "jump_Å": 0.9, "through": "1 Si, 2 Ta", "top_eV": 2.46}, {"from": "1 Si, 2 Ta", "site_eV": 2.59, "jump_Å": 1.1, "saddle": "none on the potential"}, {"from": "1 Si, 4 Ta", "site_eV": 1.86, "jump_Å": 2.5, "through": "2 Si, 3 Ta", "converged_saddle_eV": 3.11}, {"from": "1 Si, 3 Ta", "site_eV": 2.56, "jump_Å": 1.0, "through": "1 Si, 3 Ta", "top_eV": 2.65}, {"from": "1 Si, 3 Ta", "site_eV": 2.34, "jump_Å": 0.3, "through": "1 Si, 3 Ta", "top_eV": 2.39}, {"from": "1 Si, 3 Ta", "site_eV": 2.1, "jump_Å": 1.2, "through": "1 Si, 3 Ta", "top_eV": 2.69}, {"from": "3 Ta", "site_eV": 2.42, "jump_Å": 0.2, "through": "3 Ta", "top_eV": 2.49}, {"from": "3 Ta", "site_eV": 2.51, "jump_Å": 1.5, "through": "3 Ta", "top_eV": 2.92}, {"from": "4 Ta", "site_eV": 1.03, "jump_Å": 0.1, "through": "4 Ta", "top_eV": 0.92}, {"from": "4 Ta", "site_eV": 0.83, "jump_Å": 0.9, "saddle": "none on the potential"}, {"from": "4 Ta", "site_eV": 2.42, "jump_Å": 1.5, "through": "3 Ta", "top_eV": 3.2}]}}}, "cell 3": {"search": "On the potential, 220 starts, 100 shakes of the lower sites and 395 rough paths gave sites at 141 places over 1 Å apart, and 47 saddles. No saddles were found to join 4 of the paths that were refined, which count by their highest points. In its further search for the lowest site, 1009 starts had the guest in a host atom's place, and that atom in a hole beside it.", "solution_energy_eV": {"r²SCAN": -3.53, "PBEsol": -3.54, "RPBE": -2.76}, "activation_energy_of_permeation_eV": {"r²SCAN": -1.43, "PBEsol": -1.3, "RPBE": -0.97}, "activation_energy_of_diffusion_eV": {"r²SCAN": 2.1, "PBEsol": 2.24, "RPBE": 1.8}, "r²SCAN": {"lowest_site": {"neighbours_Å": "Ta 2.14, Ta 2.17, Ta 2.18, Ta 2.19", "charge_e": -1.35, "cell's_moment_μB": {"with_the_guest": 0.0, "glass_alone": 0.0}, "wavenumbers_per_cm": "328, 362, 492", "partial_volume_Å³": 0.4, "estimated_change_at_a_relaxed_volume_eV": 0.0, "host's_largest_move_Å": "N 3.99", "without_the_guest": "the glass relaxes to another state, at +0.09 eV on the searches' settings", "atoms_near": "Ta -1.84 0.86 0.66; Ta 0.86 0.57 1.91; Ta 1.32 -0.17 -1.73; Ta -0.58 -2.11 0.08; N -2.55 -1.01 0.26; N 0.84 -2.21 -1.51; N -1.04 1.49 2.31; N -1.52 2.59 -0.26; Si -1.07 -0.08 -2.84; Si 2.95 -0.55 0.54; Si 1.75 -2.07 1.97; Si 1.40 2.73 -1.45"}, "highest_saddle": {"neighbours_Å": "Ta 2.02, Ta 2.17, Ta 2.27", "charge_e": -1.25, "cell's_moment_μB": {"with_the_guest": 0.0, "glass_alone": 0.0}, "wavenumbers_per_cm": "190, 413, 457", "partial_volume_Å³": 8.4, "estimated_change_at_a_relaxed_volume_eV": -0.07, "host's_largest_move_Å": "Si 1.08", "without_the_guest": "the glass relaxes back"}, "total_energies_over_the_lowest_site's_on_the_searches'_settings_eV": {"an_even_sample_of_the_places": [["1 Si, 3 Ta", 0.66], ["1 Si, 3 Ta", 1.22], ["4 Ta", 1.37], ["1 Si, 4 Ta", 1.96], ["1 Si, 4 Ta", 2.32], ["1 Si, 3 Ta", 2.08], ["1 Si, 3 Ta", 1.93], ["1 Si, 2 Ta", 2.25], ["1 Si, 4 Ta", 2.91], ["1 N, 4 Ta", 5.19]], "one_period_of_the_chain": [{"from": "1 Si, 3 Ta", "site_eV": 1.66, "jump_Å": 1.8, "through": "1 Si, 3 Ta", "converged_saddle_eV": 2.28}, {"from": "1 Si, 4 Ta", "site_eV": 2.17, "jump_Å": 1.3, "through": "3 Ta", "top_eV": 2.49}, {"from": "1 Si, 3 Ta", "site_eV": 2.1, "jump_Å": 0.0, "through": "1 Si, 3 Ta", "top_eV": 2.07}, {"from": "1 Si, 3 Ta", "site_eV": 2.08, "jump_Å": 0.2, "through": "1 Si, 3 Ta", "top_eV": 2.21}, {"from": "1 Si, 3 Ta", "site_eV": 2.25, "jump_Å": 1.9, "through": "1 Si, 2 Ta", "top_eV": 2.21}, {"from": "1 Si, 3 Ta", "site_eV": 0.73, "jump_Å": 3.1, "through": "3 Ta", "top_eV": 1.47}, {"from": "4 Ta", "site_eV": 0.79, "jump_Å": 1.6, "through": "4 Ta", "top_eV": 1.82}, {"from": "1 Si, 4 Ta", "site_eV": 1.58, "jump_Å": 0.4, "saddle": "none on the potential"}, {"from": "1 Si, 4 Ta", "site_eV": 1.57, "jump_Å": 1.7, "through": "1 Si, 3 Ta", "top_eV": 2.08}, {"from": "1 Si, 3 Ta", "site_eV": 1.61, "jump_Å": 0.7, "through": "1 Si, 3 Ta", "top_eV": 1.78}, {"from": "1 Si, 3 Ta", "site_eV": 1.67, "jump_Å": 0.8, "saddle": "none on the potential"}, {"from": "1 Si, 4 Ta", "site_eV": 1.78, "jump_Å": 1.4, "through": "3 Ta", "top_eV": 1.81}, {"from": "1 Si, 3 Ta", "site_eV": 1.02, "jump_Å": 2.5, "through": "1 Si, 4 Ta", "top_eV": 2.1}, {"from": "1 Si, 3 Ta", "site_eV": 1.02, "jump_Å": 1.4, "through": "1 Si, 3 Ta", "top_eV": 1.53}, {"from": "5 Ta", "site_eV": 0.72, "jump_Å": 3.2, "through": "1 Si, 3 Ta", "top_eV": 2.22}, {"from": "1 Si, 2 Ta", "site_eV": 0.92, "jump_Å": 1.5, "through": "2 Ta", "top_eV": 1.24}, {"from": "1 Si, 3 Ta", "site_eV": 1.01, "jump_Å": 1.1, "through": "1 Si, 3 Ta", "top_eV": 1.49}, {"from": "1 Si, 3 Ta", "site_eV": 1.5, "jump_Å": 1.7, "through": "1 Si, 3 Ta", "rough_path's_top_eV": 1.84}, {"from": "3 Ta", "site_eV": 1.85, "jump_Å": 0.8, "through": "1 Si, 3 Ta", "top_eV": 1.96}, {"from": "1 Si, 3 Ta", "site_eV": 1.68, "jump_Å": 1.3, "through": "1 Si, 2 Ta", "top_eV": 1.93}]}}}}, "doubts": ["Some of these results are doubtful; see the notes after them."], "notes_on_the_results": {"doubts": ["In cell 1, at the lowest site one of the host's N atoms has moved 2.8 Å, to another place. The search can miss lower sites of that sort, and the way to this one wasn't calculated.", "In cell 2, some or all of the glass's moves at the lowest site lead, without the guest, to a state 0.37 eV lower in r²SCAN. That energy counts from the lower glass, and the values that rest on it are unsure by as much.", "In cell 2, at the lowest site one of the host's N atoms has moved 4.6 Å, to another place. The search can miss lower sites of that sort, and the way to this one wasn't calculated.", "In cell 3, at the lowest site one of the host's N atoms has moved 4.0 Å, to another place. The search can miss lower sites of that sort, and the way to this one wasn't calculated."]}, "run_times": ["r²SCAN relaxation of the glass alone, in VASP, 3 runs (110 atoms): 394 to 551 s each on 16 vCPUs (AMD EPYC, Intel Xeon).", "a map of the guest's sites and hops on the learned potential PET-MAD-S 1.6, 3 runs (111 atoms): 2,425 to 5,171 s each on 32 vCPUs (AMD EPYC).", "r²SCAN single points, relaxations and vibrations at the guest's sites, in VASP, 6 runs (111 atoms): 600 to 1,950 s each on 32 vCPUs (AMD EPYC).", "final r²SCAN single point without spin, in VASP, 15 runs (110 to 111 atoms): 657 to 1,768 s each on 32 vCPUs (AMD EPYC, Intel Xeon).", "final r²SCAN single point with spin, in VASP, 3 runs (110 atoms): 1,264 to 1,967 s each on 32 vCPUs (AMD EPYC, Intel Xeon).", "r²SCAN single points with and without spin, in VASP, 12 runs (110 to 111 atoms): 423 to 748 s each on 16 vCPUs (AMD EPYC, Intel Xeon).", "final PBEsol single point without spin, in VASP, 15 runs (110 to 111 atoms): 302 to 776 s each on 32 vCPUs (AMD EPYC, Intel Xeon).", "final RPBE single point without spin, in VASP, 15 runs (110 to 111 atoms): 288 to 659 s each on 32 vCPUs (AMD EPYC, Intel Xeon).", "r²SCAN relaxation of the glass with its guest taken out, in VASP, 18 runs (110 atoms): 503 to 1,331 s each on 16 vCPUs (AMD EPYC, Intel Xeon).", "r²SCAN single points, saddles and vibrations along the guest's chains of hops, in VASP, 3 runs (111 atoms): 3,709 to 9,460 s each on 32 vCPUs (AMD EPYC).", "the guest in the host's atoms' places, on the learned potential PET-MAD-S 1.6, 3 runs (111 atoms): 1,060 to 1,467 s each on 32 vCPUs (AMD EPYC, Intel Xeon).", "r²SCAN single points of the guest's gas or crystal, in VASP (2 atoms): 526 s on 16 vCPUs (AMD EPYC).", "PBEsol single points of the guest's gas or crystal, in VASP (2 atoms): 488 s on 16 vCPUs (AMD EPYC).", "RPBE single points of the guest's gas or crystal, in VASP (2 atoms): 416 s on 16 vCPUs (AMD EPYC)."]}